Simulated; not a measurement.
{"step": "SiClI* → SiI* + Cl*", "face": "δ-Ni₂Si(100)", "about": "Part of a network of reactions for the thermal atomic layer deposition of Ni2Si on itself. The slab was cut from the crystal at rev-vdW-DF2's lattice (a = 5.016, b = 3.715, c = 7.040 Å), and is 6.9 Å thick, with its lowest 44% of atoms held and Ni outermost. In rev-vdW-DF2 it had the lowest surface energy, by only 1 to 3%, of 57 endings of 9 low-index faces that aren't polar, each in its smallest cell, at chemical potentials midway between those of the film's equilibria with its two neighbouring solids. In rev-vdW-DF2's tests of this slab with Cl, CO and an adatom, a finer k-mesh than the energies' moved an energy of adsorption by up to 0.007 eV (0.5%), a wider cell (where the site was the same) by 0.009 eV (0.7%), and more held layers by 0.07 eV (5.0%), where the percentages are of those energies' mean size. The film is taken to be this form of the crystal, though it may grow in another, or be amorphous.", "method": "Plane-wave PAW DFT in our DFT code. rev-vdW-DF2 made the structures and vibrations, from starts that learned potentials proposed, and r²SCAN+rVV10, optB88-vdW and RPBE are single points on those structures. optB88-vdW is close kin to rev-vdW-DF2, so their agreement shows little, and RPBE has no dispersion, so it binds large fragments too weakly. A star marks what is adsorbed. Each fragment is alone in its cell on a clean face, where a film that grows is crowded and rough. Energies are electronic, with no zero-point energy unless they say so. The slab is Ni48Si24, with its lowest 32 atoms held, in a cell of 1.05 nm² by 22.5 Å, with a dipole correction. Its k-mesh is 2×2 shifted for structures and 3×3 for energies, which are extrapolated from a Gaussian smearing of 0.2 eV. Each energy had a search for lower electronic states. rev-vdW-DF2's also tested for a magnet, and the other methods have spin only where it found one. Wavenumbers are with the slab held still, so by the reduced mass the stretch of a bond to one of its atoms is too low, by up to about half where that atom is much the lighter. Reactants and products are each at their lowest found, and apart, from runs that aren't among those timed here. Atoms count as bonded within 1.22 times the sum of their covalent radii plus 0.1 Å, and hollows of different stacking aren't told apart.", "search": "The learned potential PET-MAD began 18 scans and 40 guesses with the bonds half made, and refined the lowest, which it also tried at 24 other places. Another learned potential climbed from 32 copies of the lowest tops. DFT tried 4 of the lowest paths, and a lower one may exist. Moves between sites and conformers are taken to be faster than the step. One calculator jumped between all these structures, which is the likely cause of any warning on its trajectory's energy.", "known_errors": ["Against 15 barriers of small molecules on Ru, Rh, Ir and NiAl, derived from measurements (three are those of functionals that match molecular beams, one of them RPBE), the mean absolute error was 0.41 eV (46% of the mean size) in rev-vdW-DF2, 0.50 (55%) in r²SCAN+rVV10, 0.35 (39%) in optB88-vdW and 0.16 (18%) in RPBE. On average rev-vdW-DF2 put the 7 from the gas 0.56 eV (77%) too low, the 5 splittings on the surface 0.29 eV (31%) too low and the 3 recombinations 0.28 eV (22%) too high. In rev-vdW-DF2, 29 differences between them of over 0.2 eV (0.87 on average) were 58% off, and 86% had the right sign. So rev-vdW-DF2 missed our pass mark (0.2 eV and 25%, with differences under 50% off and 85% right in sign). RPBE met it. Trends between faces are barely tested. No measured case had a halogen, a precursor or a large ligand, or was on Mo or a silicide.", "A random 162 steps were searched again on PET-MAD alone, about three times as hard and from another seed. In rev-vdW-DF2 its top was over 0.1 eV lower (about 14% of a typical barrier) in 24, and that much higher in 11. Only 10 of the lower ones were converged saddles that lead to the products, and those were at most 0.5 eV lower.", "As a test of the program alone, VASP made r²SCAN+rVV10 single points on the same structures for 1099 steps of smaller fragments without spin. Its barriers differed from our DFT code's by a mean 0.004 eV (0.6% of their mean size), and by at most 0.03."], "outcome": "The top is a saddle that was converged on DFT's forces, with a negative curvature along its mode. DFT relaxations from its two sides gave the structures before and after it. Those could stop at 0.05 eV/Å, so either may be a shelf and no true minimum.", "top_above_the_reactants_eV": {"rev-vdW-DF2": 0.71, "r²SCAN+rVV10": 0.74, "optB88-vdW": 0.7, "RPBE": 0.67, "range": "0.07 eV, 10% of their mean size (0.04 eV without RPBE)"}, "rates": {"about": "By transition-state theory, at kT/h over the highest in free energy of the top and the two sides, with no tunnelling, diffusion or count of equivalent paths. Where two fragments meet, a constant is per site, and is to be multiplied by both coverages. The adsorbate's atoms vibrate harmonically on a rigid slab, with imaginary modes and those under 50 cm⁻¹ raised to that, which understates the entropy of what is loosely bound.", "°C": [200, 300, 400], "forward": {"rev-vdW-DF2_zero_point_change_to_the_top_eV": -0.01, "rev-vdW-DF2_prefactor_over_the_top_at_300_°C_per_s": "1.8e+12", "log10_rate_constant_per_s": {"rev-vdW-DF2": [4.8, 6.1, 7.0], "r²SCAN+rVV10": [4.5, 5.8, 6.8], "optB88-vdW": [4.9, 6.2, 7.1], "RPBE": [5.2, 6.4, 7.3], "range": [0.7, 0.6, 0.5], "range_without_RPBE": [0.4, 0.4, 0.3]}}, "backward": {"rev-vdW-DF2_zero_point_change_to_the_top_eV": 0.0, "rev-vdW-DF2_prefactor_over_the_top_at_300_°C_per_s": "3.1e+12", "log10_rate_constant_per_s": {"rev-vdW-DF2": [5.7, 6.9, 7.8], "r²SCAN+rVV10": [5.4, 6.6, 7.5], "optB88-vdW": [6.2, 7.3, 8.1], "RPBE": [8.0, 8.8, 9.4], "range": [2.6, 2.2, 1.9], "range_without_RPBE": [0.8, 0.7, 0.6]}}}, "in_rev-vdW-DF2": {"apart": {"SiClI*": "Si to 3 Ni and 1 Si; I to 2 Ni", "Cl*": "Cl to 2 Ni", "SiI*": "Si to 3 Ni and 1 Si; I to 2 Ni"}, "along_the_path": {"before": {"eV_against_the_top_on_the_structures_mesh": -0.16, "parting_Cl1–Si2_Å": 2.22, "bonded": "Cl to 1 Ni; Si to 3 Ni"}, "top": {"eV_against_the_top_on_the_structures_mesh": 0.0, "parting_Cl1–Si2_Å": 2.4, "bonded": "Cl to 1 Ni; Si to 3 Ni and 1 Si"}, "after": {"eV_against_the_top_on_the_structures_mesh": -0.09, "parting_Cl1–Si2_Å": 3.33, "bonded": "Cl to 2 Ni; Si to 3 Ni and 1 Si"}}, "at_the_top": {"bonds_to_the_slab_Å": {"Cl1–Ni(s)": [2.3], "Si2–Ni(s)": [2.18, 2.26, 2.6], "Si2–Si(s)": [2.89]}, "own_bonds_Å": {"Cl1–Si2": 2.4, "Si2–I3": 2.48}, "bader_charge_e": 0.02, "bader_charges_e": {"Cl1": -0.54, "Si2": 0.97, "I3": -0.42}, "work_function_eV": {"clean": 4.95, "with_it": 5.14}, "d_band_centre_of_the_bonded_atoms_when_clean_eV": -1.52, "largest_move_of_a_slab_atom_Å": 0.45, "wavenumbers_cm-1": "32i 25 49 88 95 137 227 308 394", "structure_Å": "Cl1 0.00 0.00 1.89; Si2 -2.29 -0.24 1.21; I3 -3.24 -1.53 3.10; Ni(s) -0.62 -1.25 0.07; Ni(s) -2.60 -0.67 -1.34; Si(s) -1.06 1.06 -1.06; Ni(s) -3.24 1.31 -0.01"}}, "doubts": ["Some of these results are doubtful; see the notes after them."], "notes_on_the_results": {"doubts": ["SiI* is 0.16 eV higher in rev-vdW-DF2 in the lowest pose found with no bond past the usual limit."]}, "run_times": ["a search for a fragment's poses with the learned potential PET-MAD (75 atoms): 332 s on 16 vCPUs (AMD EPYC).", "a search for a step's saddles with the learned potential PET-MAD (75 atoms): 657 s on 16 vCPUs (Intel Xeon).", "rev-vdW-DF2 search for a saddle and its ends in our DFT code, with the learned potential PET-MAD choosing the steps, 2 runs (75 atoms): 601 to 806 s each on 16 vCPUs (AMD EPYC, Intel Xeon).", "rev-vdW-DF2 relaxation of a slab in our DFT code (72 atoms): 23 s on 16 vCPUs (AMD EPYC).", "rev-vdW-DF2 single point on a slab in our DFT code, with a search for lower electronic states, 3 runs (72 to 75 atoms): 21 to 339 s each on 16 vCPUs (AMD EPYC, Intel Xeon).", "r²SCAN+rVV10 single point on a slab in our DFT code, with a search for lower electronic states, 2 runs (72 to 75 atoms): 89 to 210 s each on 16 vCPUs (AMD EPYC, Intel Xeon).", "optB88-vdW single point on a slab in our DFT code, with a search for lower electronic states, 2 runs (72 to 75 atoms): 32 to 84 s each on 16 vCPUs (AMD EPYC, Intel Xeon).", "RPBE single point on a slab in our DFT code, with a search for lower electronic states, 2 runs (72 to 75 atoms): 26 to 45 s each on 16 vCPUs (AMD EPYC).", "searches for saddles and their ends with a learned potential, and not DFT (75 atoms): 14 s on one shared H100.", "rev-vdW-DF2 force constants of an adsorbate by finite differences in our DFT code (75 atoms): 252 s on 16 vCPUs (AMD EPYC)."]}